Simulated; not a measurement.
{"formula": "MoCrCo2", "space_group": "Fm-3m", "property": "magnetic ground state among collinear orders", "method": {"name": "r²SCAN", "program": "dft", "known_error": "On metals of V to Ni other than oxides and halides in our tests, it told rightly whether a magnet has a net moment or is an antiferromagnet in 82 of 96, made strong magnets' net moments 14% too large on average, and gave moments to 13 of 22 that have no magnetic order. Its competing phases and elements may have used any of our builds. Put on one zero, their energies agreed within 0.13 meV per atom in nine of ten, but about one magnetic run in fifty ended in another state."}, "notes": ["The moments are spins alone, and a site's is that within a sphere whose radius is about 0.4 of its atom's shortest bond.", "The polarisation is averaged over about 0.1 eV.", "Moments that are too large can reverse the polarisation's sign, as they do in iron.", "r²SCAN puts the magnetic metals Cr, Fe and Co too low in energy beside many of their compounds, so one that has been made can seem unstable, most of all where that element is among its competing phases.", "In our tests r²SCAN made most magnetic metals' net moments too large, a few by over half. A weak moment can be several times too large, and even a large one may not be real."], "caution": "Some of these results are doubtful; see the notes after them.", "structure": {"cell": {"a": 5.867}, "sites": [["Mo", "4a", 0, 0, 0], ["Cr", "4b", 0.5, 0.5, 0.5], ["Co", "8c", 0.25, 0.25, 0.25]], "relaxed_in": "r²SCAN", "starting_structure": "a calculated one from the Alexandria database"}, "values": {"magnetic_order": "ferromagnetic", "kind_of_order_is_decided_in_this_method": true, "net_moment_μB_per_formula_unit": 5.95, "magnetisation_T": 1.37, "site_moments_μB": {"Mo": 0.21, "Cr": 2.61, "Co": 1.53}, "spin_polarisation_at_fermi_level_percent": 66, "list_of_orders": [{"order": "parallel spins", "energy_meV_per_magnetic_atom": 0}, {"order": "spins opposed in 1/4 of the Co–Cr pairs at 2.55 Å and half of the Co–Co pairs at 2.95 Å", "energy_meV_per_magnetic_atom": 65}, {"order": "spins opposed in half of the Co–Cr pairs at 2.55 Å and all of the Co–Co pairs at 2.95 Å", "energy_meV_per_magnetic_atom": 171}, {"order": "Co opposed to Cr (spins opposed in all of the Co–Cr pairs at 2.55 Å and none of the Co–Co pairs at 2.95 Å)", "energy_meV_per_magnetic_atom": 304}]}, "ground_state": {"method": "r²SCAN", "program": "dft", "energy_above_hull_meV_per_atom": 117}, "notes_on_the_results": {"notes": ["By their coarse meshes of k-points, the list's energies can be several meV off.", "The crystal's relaxation moved far from the starting structure.", "The crystal's relaxation began in space group I4/mmm with 4 atoms in the primitive cell, and ended within 0.03 Å of the higher symmetry of space group Fm-3m.", "This is the lowest state found from 23 collinear starts. The list's distances and energies, per Cr or Co atom, are from rougher runs with fewer k-points, on one structure close to the final one. With the two compared states relaxed and with the full k-points, the best other state lies 66 meV per Cr or Co atom higher. The list leaves out further states, from +178 up."]}}